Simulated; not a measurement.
{"formula": "PtO2", "space_group": "Pa-3", "property": "electric field gradients and quadrupole couplings", "method": {"name": "r²SCAN", "program": "dft", "known_error": "In our tests on 74 crystals, 83 quadrupole couplings of various elements lay typically 10% from the measured ones, and within 25% four times in five, though small ones can be far off."}, "notes": ["The gradients are for atoms at rest. Vzz is the tensor's principal value of largest size. A coupling is the size of eQVzz/h, for the isotope's tabulated quadrupole moment Q (Stone, IAEA, INDC(NDS)-0833, 2021).", "Spin–orbit coupling is left out, which can move the gradients at and beside Pt. In our tests it moved some heavy elements' by next to nothing, and Bi's in Bi₂Se₃ by over half.", "The remaining notes are on the crystal's structure and ground state.", "A real form can lie above another if it is made at high pressure or temperature. DFT can also misrank two forms, as r²SCAN puts rutile above anatase, and hcp Co above bcc."], "caution": "The crystal's structure or ground state is in some doubt; see the notes after the results.", "values": {"sites": {"Pt": {"Vzz_1e21_V_per_m2": null}, "O": {"Vzz_1e21_V_per_m2": -21.6, "asymmetry": 0.0, "Vzz_axis": "along ⟨111⟩", "isotope": "17O", "quadrupole_coupling_size_MHz": 13.4, "highest_NQR_line_MHz": 4.01}}}, "structure": {"cell": {"a": 4.919}, "sites": [["Pt", "4a", 0, 0, 0], ["O", "8c", 0.3443, 0.3443, 0.3443]], "relaxed_in": "r²SCAN", "starting_structure": "a calculated one from the Materials Project"}, "ground_state": {"method": "r²SCAN", "program": "dft", "energy_above_hull_meV_per_atom": 54, "magnetic_order": "none"}, "notes_on_the_results": {"notes": ["In 10²¹ V/m², Vzz comes out as +0.54 (asymmetry 0.00) at Pt. That isn't given as a value, since it's what is left of large parts that cancel, on which our codes have disagreed.", "Among the atoms of O, Vzz lies along 4 different directions.", "By Löwdin's projections, O's p orbital along the axis of Vzz holds 1.95 electrons, and the two across it 1.48 each on average. These counts move charge from anions to cations, so they compare only between sites with like neighbours, and to about 0.03 electron. In our tests such counts followed large changes of a gradient, but not always those of about 10%.", "The remaining notes are on the crystal's structure and ground state.", "The crystal lies 54 meV per atom above another structure of this formula, a measured one (COD 1530633) in space group Pnnm.", "In r²SCAN, a gap as narrow as this crystal's is often half the real one, or less."]}, "run_times": {"this_property": ["r²SCAN single point with electric field gradients, 2 runs (12 atoms): 8 s (686 k-points) and 12 s (1,458 k-points) on 4 vCPUs (AMD EPYC).", "r²SCAN single point (12 atoms, 686 k-points): 6 s on 4 vCPUs (AMD EPYC).", "Together these used 1.7 vCPU-minutes."]}}